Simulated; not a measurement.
{"formula": "Mo2C", "space_group": "Pbcn", "property": "relaxed structure and ground state", "method": {"name": "optB86b-vdW", "program": "VASP 6.6.1", "in_general": "The crystal is relaxed with density functional theory in VASP, a plane-wave PAW code, using optB86b-vdW, a nonlocal van der Waals functional, with spin. DFT starts from a learned potential's guess (PET-MAD or PET-OMat) where that lies near the starting structure, and from the starting structure too where the guess goes far. A few collinear magnetic orders are tried wherever a moment survives, and the relaxation keeps the starting symmetry unless such an order lowers it. All this is at 0 K, for perfectly ordered crystals, without zero-point energy, spin–orbit coupling or a Hubbard U. VASP gives the energies, forces and stresses, and our own optimiser moves the atoms and the cell, with the stress corrected for the finite cutoff."}, "structure": {"cell": {"a": 4.729, "b": 6.042, "c": 5.204}, "sites": [["Mo", "8d", 0.2446, 0.1218, 0.0796], ["C", "4c", 0, 0.3772, 0.25]], "relaxed_in": "optB86b-vdW", "starting_structure": "a calculated one from the Materials Project", "before_relaxation": {"space_group": "Pbcn", "cell": {"a": 4.729, "b": 6.053, "c": 5.21}, "sites": [["Mo", "8d", 0.2455, 0.122, 0.0795], ["C", "4c", 0, 0.3775, 0.25]]}}, "values": {"volume_Å3_per_atom": 12.39, "density_g_per_cm3": 9.11, "formation_energy_eV_per_atom": -0.175, "band_gap_eV": 0.0, "magnetic_order": "none"}, "notes_on_the_results": {"notes": ["Relaxed Mo₂C: space group Pbcn, 12 atoms in the primitive cell, 12.39 Å³ per atom, 9.11 g/cm³", "Neighbours: Mo has 3 C (2 at 2.10 and 1 at 2.12 Å) and 12 Mo at 2.86 to 3.03 Å. C has 6 Mo (4 at 2.10 and 2 at 2.12 Å) [CMo₆ octahedron].", "Formation energy: −0.175 eV per atom, from bcc Mo (space group Im-3m) and graphite (space group P6_3/mmc).", "Magnetism: no moments. No lower state came from starting with parallel spins.", "Band gap (optB86b-vdW): none, so it is a metal. The density of states at the Fermi level, averaged over about 0.1 eV, is 0.54 per eV per atom."]}, "run_times": {"this_calculation": ["VASP, optB86b-vdW single point, 4 runs (12 atoms): from 71 s (160 k-points, light settings) to 2.7 min (300 k-points) on 16 vCPUs, summing to 8.0 min.", "The learned potential PET-OMat, finite-difference Hessian to precondition DFT's relaxation, 2 runs (12 atoms): 8 to 12 s each on 4 vCPUs (Intel Xeon).", "VASP, optB86b-vdW relaxation, 2 runs (12 atoms): 5.9 min (300 k-points, 3 steps) and 14 min (144 k-points, 4 steps) on 16 vCPUs.", "VASP, optB86b-vdW single point with band energies (12 atoms, 300 k-points, bands at 148 k-points): 4.3 min on 16 vCPUs (Intel Xeon).", "Together these used 8.7 vCPU-hours."]}}